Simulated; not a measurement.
{"material": "CaPtAs", "space_group": "I4_1md (109)", "method": "Plane-wave PAW DFT in our DFT code, on a perfect, fully ordered crystal, which may really be disordered, or stable only at another pressure or temperature. The main method, r²SCAN, relaxed it at 0 K within its space group, and searched its primitive cell for a lower electronic or magnetic state. Its Fermi surface is in r²SCAN, PBEsol, LAK (the meta-GGA of Lebeda, Aschebrock and Kümmel), HSE06 and r²SCAN with spin–orbit coupling, all from that structure and any moments, with no further search. Spin–orbit coupling is left out unless it's named. The interpolated bands were cut into sheets at a row of energies, for a thermal mean at 295 K, and Chambers's formula was summed over the electrons' semiclassical orbits on them, without magnetic breakdown. Except in any section on phonons, the scattering isn't calculated. Every state is assumed to have either the same mean free path λ or the same relaxation time, whose size then cancels from the weak-field Hall coefficient. In r²SCAN, PBEsol, LAK, HSE06 and r²SCAN with spin–orbit coupling the sheets are the program's coarser ones, since the run with the usual ones failed. The Hall tensors for assumed scattering in r²SCAN, PBEsol, LAK, HSE06 and r²SCAN with spin–orbit coupling, at 295 K, and any bands' parts of them, come instead from further runs, in which our own code summed the weak-field limit of Chambers's formula over the sheets' triangles, with no orbits. Those sheets were cut at the usual accuracy, though in PBEsol, LAK, HSE06 and r²SCAN with spin–orbit coupling without the program's optional refinement.", "definitions": "The Hall tensor R is that of E = (R B) × J, and is negative for electrons. Its mean is a third of its trace. The Hall density is 1/|eR|, from that mean, and counts the carriers only for a single round pocket. ρλ is the resistivity times an equal path, and its mean is that of the mean conductivity. The Hall mobility is the size of the mean R over the mean resistivity, so in an anisotropic metal it mixes directions. It's left out where the anisotropy is extreme, or puts it above the mobility for every choice of axes. The ballistic conductance is per area of the named plane. x lies along a, y in the plane of a and b, and z at right angles to both.", "tests": "Our tests, as shares of a Hall tensor's largest component (or of 0.5e-10 m³/C, if that is more), for assumed scattering: in the main method, finer meshes and sheets moved about 4,000 metals' tensors at 0 K by a median 0.3%, about one in 100 by over 10%, and the worst by 56%. Our own sum over the triangles stands in for the orbits where the usual sheets failed, where ρλ differs over tenfold between directions, or where the tensors at 0 and 295 K lie very far apart. In PBEsol, VASP with BoltzTraP2 repeated 131 cells of up to 8 atoms within a median 2.5% for equal paths and 5% for equal times, though a tenth were over about 20% off, and the worst 73%. The finer settings moved the mean transverse magnetoresistance at 100 T nm by a median 0.3% of itself and up to 20%, where it's over 0.001%. HSE06's k-mesh is twice as coarse as the others', and neither it nor the phonons' meshes were tested.", "lab_check": "Our Hall coefficients missed their lab check, which was fixed beforehand for equal paths. In 15 nonmagnetic compounds at room temperature, two of them silicides and none an aluminide, the main method's differed from the measured ones by a median 59%, with one sign wrong, and 5 of 14 elements' signs were wrong too. For equal times the compounds' differed by 57%, with no sign wrong. With the phonons' own scattering they differed by 39%, with no sign wrong, in the 14 that gave a value. Most of the measurements are of films or were read off figures, and three doubtful ones were left out. Other studies of three of our worst misses, which we looked for only afterwards, differ from those used by up to tenfold and lie nearer to ours, so these figures may overstate our errors up to twofold.", "doubts": ["Some of these results are doubtful; see the notes after them."], "with_the_phonons'_scattering": "Its phonons weren't calculated, so its stability is unchecked too.", "Hall_coefficient_at_295_K_for_assumed_scattering_1e-10_m3_C": {"r²SCAN": {"equal_mean_free_paths": {"field along a": 4.6, "field along c": 1.35, "mean": 3.52}, "equal_relaxation_times": {"field along a": 5.21, "field along c": -0.4, "mean": 3.34}}, "PBEsol": {"equal_mean_free_paths": {"field along a": 4.62, "field along c": 1.05, "mean": 3.43}, "equal_relaxation_times": {"field along a": 5.51, "field along c": -0.417, "mean": 3.53}}, "LAK": {"equal_mean_free_paths": {"field along a": 4.57, "field along c": 1.43, "mean": 3.52}, "equal_relaxation_times": {"field along a": 5.42, "field along c": -0.432, "mean": 3.47}}, "HSE06": {"equal_mean_free_paths": {"field along a": 5.31, "field along c": 1.49, "mean": 4.04}, "equal_relaxation_times": {"field along a": 5.81, "field along c": -0.185, "mean": 3.81}}, "r²SCAN with spin–orbit coupling": {"equal_mean_free_paths": {"field along a": 6.43, "field along c": 0.478, "mean": 4.44}, "equal_relaxation_times": {"field along a": 5.74, "field along c": -0.469, "mean": 3.67}}}, "its_mean_for_equal_paths": {"sign": "All 5 methods with a value have it positive, though they share that assumption.", "range_across_methods_1e-10_m3_C": 1.01, "as_percent_of_their_mean_size": 27.0}, "from_that_mean": {"r²SCAN": {"sign": "as of holes", "Hall_density_1e22_per_cm3": 1.78, "Hall_density_per_atom": 0.381, "Hall_mobility_for_each_nm_of_path_cm2_V_s": 1.46}, "PBEsol": {"sign": "as of holes", "Hall_density_1e22_per_cm3": 1.82, "Hall_density_per_atom": 0.39, "Hall_mobility_for_each_nm_of_path_cm2_V_s": 1.43}, "LAK": {"sign": "as of holes", "Hall_density_1e22_per_cm3": 1.77, "Hall_density_per_atom": 0.38, "Hall_mobility_for_each_nm_of_path_cm2_V_s": 1.45}, "HSE06": {"sign": "as of holes", "Hall_density_1e22_per_cm3": 1.55, "Hall_density_per_atom": 0.332, "Hall_mobility_for_each_nm_of_path_cm2_V_s": 1.69}, "r²SCAN with spin–orbit coupling": {"sign": "as of holes", "Hall_density_1e22_per_cm3": 1.4, "Hall_density_per_atom": 0.301, "Hall_mobility_for_each_nm_of_path_cm2_V_s": 1.84}}, "by_band_in_r²SCAN_for_equal_paths": {"about": "The bands near the Fermi level, upwards in energy, but for those with next to no part. Two that a screw axis sticks together on a face of the zone count as one.", "bands": [{"percent_of_the_conductivity": 0.4, "part_of_the_mean_Hall_coefficient_1e-10_m3_C": 0.406}, {"percent_of_the_conductivity": 2.7, "part_of_the_mean_Hall_coefficient_1e-10_m3_C": 1.7}, {"percent_of_the_conductivity": 8.2, "part_of_the_mean_Hall_coefficient_1e-10_m3_C": 2.44}, {"percent_of_the_conductivity": 26.4, "part_of_the_mean_Hall_coefficient_1e-10_m3_C": 2.87}, {"percent_of_the_conductivity": 21.9, "part_of_the_mean_Hall_coefficient_1e-10_m3_C": -2.51}, {"percent_of_the_conductivity": 16.2, "part_of_the_mean_Hall_coefficient_1e-10_m3_C": -0.657}, {"percent_of_the_conductivity": 13.2, "part_of_the_mean_Hall_coefficient_1e-10_m3_C": -0.348}, {"percent_of_the_conductivity": 10.9, "part_of_the_mean_Hall_coefficient_1e-10_m3_C": -0.389}]}, "magnetoresistance": {"about": "The rise of the resistivity in a field, in % and to no finer than 0.001, for equal paths. It depends only on the field times the path. A mean is over fields and currents along x, y and z. These values have no lab check.", "transverse_mean": {"r²SCAN": {"100 T nm": 3.9, "1000 T nm": 82.0}, "PBEsol": {"100 T nm": 3.9, "1000 T nm": 87.0}, "LAK": {"100 T nm": 3.9, "1000 T nm": 82.0}, "HSE06": {"100 T nm": 4.1, "1000 T nm": 79.0}, "r²SCAN with spin–orbit coupling": {"100 T nm": 5.9, "1000 T nm": 90.0}}, "longitudinal_mean": {"r²SCAN": {"100 T nm": 1.3, "1000 T nm": 14.0}, "PBEsol": {"100 T nm": 1.4, "1000 T nm": 16.0}, "LAK": {"100 T nm": 1.2, "1000 T nm": 13.0}, "HSE06": {"100 T nm": 1.3, "1000 T nm": 14.0}, "r²SCAN with spin–orbit coupling": {"100 T nm": 2.1, "1000 T nm": 17.0}}, "in_r²SCAN_at_100_T_nm": {"field along x": {"current along x": 0.72, "current along y": 1.4, "current along z": 8.0}, "field along y": {"current along x": 1.4, "current along y": 0.72, "current along z": 8.0}, "field along z": {"current along x": 2.4, "current along y": 2.4, "current along z": 2.4}}}, "Fermi_surface": {"r²SCAN": {"rho_lambda_1e-16_ohm_m2": {"along a": 19.4, "along c": 47.4, "mean": 24.1}, "mean_speed_1e5_m_s": 4.94, "ballistic_conductance_1e15_S_m2": {"(001)": 0.17, "(100)": 0.328, "(110)": 0.368, "(101)": 0.328, "(111)": 0.367}}, "PBEsol": {"rho_lambda_1e-16_ohm_m2": {"along a": 19.2, "along c": 47.6, "mean": 24.0}, "mean_speed_1e5_m_s": 4.66, "ballistic_conductance_1e15_S_m2": {"(001)": 0.171, "(100)": 0.33, "(110)": 0.37, "(101)": 0.33, "(111)": 0.37}}, "LAK": {"rho_lambda_1e-16_ohm_m2": {"along a": 19.5, "along c": 48.6, "mean": 24.3}, "mean_speed_1e5_m_s": 4.98, "ballistic_conductance_1e15_S_m2": {"(001)": 0.166, "(100)": 0.325, "(110)": 0.365, "(101)": 0.325, "(111)": 0.365}}, "HSE06": {"rho_lambda_1e-16_ohm_m2": {"along a": 18.9, "along c": 50.8, "mean": 23.9}, "mean_speed_1e5_m_s": 5.81, "ballistic_conductance_1e15_S_m2": {"(001)": 0.162, "(100)": 0.331, "(110)": 0.375, "(101)": 0.331, "(111)": 0.375}}, "r²SCAN with spin–orbit coupling": {"rho_lambda_1e-16_ohm_m2": {"along a": 19.6, "along c": 45.9, "mean": 24.2}, "mean_speed_1e5_m_s": 4.74, "ballistic_conductance_1e15_S_m2": {"(001)": 0.169, "(100)": 0.32, "(110)": 0.365, "(101)": 0.32, "(111)": 0.365}}}, "at_0_K": {"Hall_coefficient_1e-10_m3_C": {"r²SCAN": {"equal_mean_free_paths": {"field along a": 6.6, "field along c": 1.36, "mean": 4.86}, "equal_relaxation_times": {"field along a": 6.04, "field along c": -0.334, "mean": 3.91}}}, "largest_change_of_a_component_with_finer_meshes_and_sheets_in_r²SCAN": {"equal_mean_free_paths": {"1e-10_m3_C": 0.011, "percent_of_the_largest_component": 0.2}, "equal_relaxation_times": {"1e-10_m3_C": 0.013, "percent_of_the_largest_component": 0.2}}}, "copper_calculated_likewise": {"Hall_coefficient_at_295_K_1e-10_m3_C": {"with_the_phonons'_scattering": {"r²SCAN": -0.399, "PBEsol": -0.389, "RPBE": -0.477}, "equal_mean_free_paths": {"r²SCAN": -0.357, "PBEsol": -0.358, "LAK": -0.35, "HSE06": -0.375}, "equal_relaxation_times": {"r²SCAN": -0.452, "PBEsol": -0.453, "LAK": -0.444, "HSE06": -0.472}}, "transverse_magnetoresistance_at_100_T_nm_percent": {"r²SCAN": 0.027, "PBEsol": 0.027, "LAK": 0.027, "HSE06": 0.028}}, "structure_in_r²SCAN": {"conventional_cell": {"lengths_A": [4.1945, 4.1945, 43.8978], "angles_deg": [90.0, 90.0, 90.0]}, "primitive_vectors_A": [[-2.0972, 2.0972, 21.9489], [2.0972, -2.0972, 21.9489], [2.0972, 2.0972, -21.9489]], "fractional_sites": [["Ca", 0.0, 0.0, 0.0], ["Ca", 0.75, 0.25, 0.5], ["Ca", 0.1664, 0.1664, 0.0], ["Ca", 0.9164, 0.4164, 0.5], ["Ca", 0.3328, 0.3328, 0.0], ["Ca", 0.0828, 0.5828, 0.5], ["Pt", 0.5276, 0.5276, 0.0], ["Pt", 0.2776, 0.7776, 0.5], ["Pt", 0.6937, 0.6937, 0.0], ["Pt", 0.4437, 0.9437, 0.5], ["Pt", 0.8612, 0.8612, 0.0], ["Pt", 0.6112, 0.1112, 0.5], ["As", 0.4721, 0.4721, 0.0], ["As", 0.2221, 0.7221, 0.5], ["As", 0.6385, 0.6385, 0.0], ["As", 0.3885, 0.8885, 0.5], ["As", 0.8056, 0.8056, 0.0], ["As", 0.5556, 0.0556, 0.5]]}, "notes_on_the_results": {"doubts": ["In HSE06 the program warned of a possible lower state, with a gap or unpaired spins, though true metals can get that warning too. None was searched for.", "For a field along at least one axis, the Hall coefficient's sign depends on the scattering.", "In r²SCAN its ρλ differs 2.5-fold between directions, so a polycrystal's Hall coefficient can lie far from this mean."]}, "run_times": ["relaxation of the crystal in our DFT code, with no result as it ran out of memory: 3 s on 32 vCPUs (AMD EPYC 9755).", "relaxation of the crystal in our DFT code, with no result as it ran out of memory: 4 s on 60 vCPUs (AMD EPYC).", "r²SCAN relaxation of the crystal, with a search for lower electronic states, in our DFT code (18 atoms): 495 s on 32 vCPUs (AMD EPYC).", "r²SCAN Fermi sheets at 295 K, with their orbits in a magnetic field, in our DFT code, in which at least one calculation stopped for want of memory: 906 s on 16 vCPUs (Intel Xeon).", "r²SCAN Fermi sheets at 295 K, with their orbits in a magnetic field, in our DFT code (18 atoms): 541 s on 16 vCPUs (Intel Xeon).", "r²SCAN Fermi sheets at 0 K, with their orbits in a magnetic field, in our DFT code (18 atoms): 575 s on 16 vCPUs (Intel Xeon).", "PBEsol Fermi sheets at 295 K, with their orbits in a magnetic field, in our DFT code, in which at least one calculation stopped for want of memory: 304 s on 16 vCPUs (AMD EPYC).", "PBEsol Fermi sheets at 295 K, with their orbits in a magnetic field, in our DFT code (18 atoms): 282 s on 16 vCPUs (Intel Xeon).", "LAK Fermi sheets at 295 K, with their orbits in a magnetic field, in our DFT code, in which at least one calculation stopped for want of memory: 256 s on 16 vCPUs (AMD EPYC).", "LAK Fermi sheets at 295 K, with their orbits in a magnetic field, in our DFT code (18 atoms): 315 s on 16 vCPUs (AMD EPYC).", "HSE06 Fermi sheets at 295 K, with their orbits in a magnetic field, in our DFT code, in which at least one calculation stopped for want of memory: 8,229 s on 16 vCPUs (Intel Xeon).", "HSE06 Fermi sheets at 295 K, with their orbits in a magnetic field, in our DFT code (18 atoms): 1,209 s on 16 vCPUs (Intel Xeon).", "r²SCAN with spin–orbit coupling Fermi sheets at 295 K, with their orbits in a magnetic field, in our DFT code, in which at least one calculation stopped for want of memory, 2 runs: 4 to 5 s each on 16 vCPUs (AMD EPYC).", "r²SCAN with spin–orbit coupling Fermi sheets at 295 K, with their orbits in a magnetic field, in our DFT code, in which at least one calculation stopped for want of memory: 121 s on 32 vCPUs (AMD EPYC 9755).", "r²SCAN with spin–orbit coupling Fermi sheets at 295 K, with their orbits in a magnetic field, in our DFT code (18 atoms): 678 s on 32 vCPUs (AMD EPYC).", "r²SCAN Fermi sheets at 0 K, with their orbits in a magnetic field, in our DFT code, in which at least one calculation stopped for want of memory: 109 s on 16 vCPUs (Intel Xeon).", "r²SCAN Fermi sheets at 0 K, with their orbits in a magnetic field, in our DFT code, in which at least one calculation stopped for want of memory: 736 s on 32 vCPUs (AMD EPYC 9755).", "r²SCAN Fermi sheets at 0 K, with their orbits in a magnetic field, in our DFT code (18 atoms): 1,500 s on 32 vCPUs (Intel Xeon).", "r²SCAN Fermi sheets at 295 K, for the sum over their triangles, in our DFT code, in which at least one calculation stopped for want of memory: 675 s on 16 vCPUs (Intel Xeon).", "r²SCAN Fermi sheets at 295 K, for the sum over their triangles, in our DFT code, in which at least one calculation stopped for want of memory (18 atoms): 940 s on 32 vCPUs (Intel Xeon).", "r²SCAN Fermi sheets at 295 K, for the sum over their triangles, in our DFT code (18 atoms): 1,059 s on 32 vCPUs (AMD EPYC).", "PBEsol Fermi sheets at 295 K, for the sum over their triangles, in our DFT code (18 atoms): 213 s on 16 vCPUs (AMD EPYC).", "LAK Fermi sheets at 295 K, for the sum over their triangles, in our DFT code, in which at least one calculation stopped for want of memory: 306 s on 16 vCPUs (AMD EPYC).", "LAK Fermi sheets at 295 K, for the sum over their triangles, in our DFT code (18 atoms): 448 s on 32 vCPUs (AMD EPYC).", "HSE06 Fermi sheets at 295 K, for the sum over their triangles, in our DFT code (18 atoms): 4,691 s on 16 vCPUs (Intel Xeon).", "r²SCAN with spin–orbit coupling Fermi sheets at 295 K, for the sum over their triangles, in our DFT code, in which at least one calculation stopped for want of memory: 5 s on 16 vCPUs (Intel Xeon).", "r²SCAN with spin–orbit coupling Fermi sheets at 295 K, for the sum over their triangles, in our DFT code, in which at least one calculation stopped for want of memory: 82 s on 32 vCPUs (AMD EPYC).", "r²SCAN with spin–orbit coupling Fermi sheets at 295 K, for the sum over their triangles, in our DFT code (18 atoms): 866 s on 32 vCPUs (AMD EPYC)."]}